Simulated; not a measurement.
{"formula": "Rb3MgCd2Cl9", "space_group": "P-3m1", "property": "relaxed structure and formation energy", "method": {"name": "r²SCAN+rVV10", "program": "dft"}, "notes": ["A learned potential took the relaxation's first steps, and DFT finished it. No distortion of lower symmetry was looked for, except any that an order of spins or orbitals brings, so the crystal may be unstable against one.", "The hull is built from a list of measured and predicted phases of these elements, in the same method. Most of those were relaxed by a learned potential and then loosely by DFT, which in a few left the potential's cell as it was.", "A label such as Rb1 counts that element's sites, in the structure's order.", "The formation energy is relative to bcc Rb, hcp Mg, hcp Cd and Cl₂ molecules.", "Our list of phases has no other structure of this formula, so none was compared.", "The gap of a halide in r²SCAN+rVV10 is typically 25 to 35% too narrow, by our tests."], "structure": {"cell": {"a": 7.222, "c": 8.851}, "sites": [["Rb", "1a", 0, 0, 0], ["Rb", "2d", "1/3", "2/3", 0.3315], ["Mg", "1b", 0, 0, 0.5], ["Cd", "2d", "1/3", "2/3", 0.8265], ["Cl", "3e", 0.5, 0, 0], ["Cl", "6i", 0.1624, 0.8376, 0.6613]], "relaxed_in": "r²SCAN+rVV10", "before_relaxation": {"source": "a calculated one from the Alexandria database", "space_group": "P-3m1", "cell": {"a": 7.359, "c": 9.032}, "sites": [["Rb", "1a", 0, 0, 0], ["Rb", "2d", "1/3", "2/3", 0.3323], ["Mg", "1b", 0, 0, 0.5], ["Cd", "2d", "1/3", "2/3", 0.8264], ["Cl", "3e", 0.5, 0, 0], ["Cl", "6i", 0.1621, 0.8379, 0.6608]]}}, "values": {"formation_energy_eV_per_atom": -1.971, "energy_above_hull_meV_per_atom": 18, "cohesive_energy_eV_per_atom": 3.22, "band_gap_eV": 3.4, "gap_is_direct": false, "least_direct_gap_eV": 3.46, "density_g_per_cm3": 3.43, "volume_Å3_per_atom": 26.65, "magnetic_order": "none", "dimensions_of_bonding": 3, "is_polar": false, "nearest_neighbours_Å": {"Mg–Cl": 2.48, "Cd–Cl": 2.59, "Rb–Cl": 3.6}, "neighbours": {"Rb1": "12 Cl (6 at 3.61 and 6 at 3.62 Å) [RbCl₁₂ cuboctahedron]", "Rb2": "12 Cl (3 at 3.60, 6 at 3.61 and 3 at 3.62 Å) [RbCl₁₂ cuboctahedron]", "Mg": "6 Cl at 2.48 Å [MgCl₆ octahedron]", "Cd": "6 Cl at 2.59 Å [CdCl₆ octahedron]", "Cl1": "2 Cd at 2.59 Å (180° apart) and 4 Rb (2 at 3.60 and 2 at 3.61 Å)", "Cl2": "1 Mg at 2.48 Å, 1 Cd at 2.59 Å and 4 Rb (2 at 3.61 and 2 at 3.62 Å)"}, "lowest_mixture_of_other_formulas": [{"formula": "RbCdCl3", "space_group": "Pnma", "share_of_atoms": 0.667, "formation_energy_eV_per_atom": -1.829, "structure_is_from": "the Materials Project"}, {"formula": "RbMgCl3", "space_group": "P6_3/mmc", "share_of_atoms": 0.333, "formation_energy_eV_per_atom": -2.307, "structure_is_from": "the Materials Project"}], "energy_above_that_mixture_meV_per_atom": 18}, "notes_on_the_results": {"notes": ["Through its 6 Cl, Mg shares corners with 6 Cd. Through its 6 Cl, Cd shares corners with 3 Mg and 3 Cd (Cd–Cl–Cd 180°). That count leaves out Rb.", "No moments survive from a start with parallel spins.", "The band gap is indirect, from A to Γ. The least direct gap lies at Γ."], "on_the_method": {"known_error": "On compounds with a large volume per atom in our tests, it missed measured formation enthalpies by 0.06 eV per atom and volumes by 1.7% on average. Its competing phases and elements may have used any of our builds. Put on one zero, their energies agreed within 0.13 meV per atom in nine of ten, but about one magnetic run in fifty ended in another state."}}, "run_times": {"relaxation_and_ground_state": ["The learned potential PET-MAD, first guess at the structure, which DFT may not use (15 atoms): 16 s on 4 vCPUs (AMD EPYC).", "r²SCAN+rVV10 single point, 2 runs (15 atoms): 21 s (5×5×5 k-mesh) and 29 s (36 k-points, spin-polarised) on 4 vCPUs (Intel Xeon).", "r²SCAN+rVV10 relaxation (15 atoms, 36 k-points, 5 steps): 10 s on 16 vCPUs (Intel Xeon).", "r²SCAN+rVV10 single point with band energies (15 atoms, 36 k-points, bands at 25 k-points): 6 s on 16 vCPUs (Intel Xeon).", "r²SCAN+rVV10 single point with band energies (15 atoms, 36 k-points, bands at 6 k-points): 13 s on 4 vCPUs (Intel Xeon).", "Together these used 9.5 vCPU-minutes."]}}